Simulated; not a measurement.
{"formula": "BaGaON", "space_group": "Pca2_1", "property": "piezoelectric response", "method": {"name": "r²SCAN, from the Berry phases and stresses of strained cells, the Born charges and the vibrations at Γ, at 0 K", "program": "dft", "known_error": "In our tests of r²SCAN on three crystals like wurtzite, d₃₃ was 2 to 20% from the measured one, and a soft crystal's coefficients, or those whose electrons' and atoms' parts largely cancel, can be much further off."}, "notes": ["The coefficients are the independent ones of one domain, in Voigt's notation, with x along a and y in the plane of a and b. e is for a held strain, and d for a free crystal. Both change sign in the inverted crystal.", "The remaining notes are on the crystal's structure and ground state.", "The gap in r²SCAN is typically 20 to 30% too narrow, by our tests."], "values": {"largest_longitudinal_e_C_per_m2": 0.35, "largest_longitudinal_d_pC_per_N": 3.9, "largest_shear_d_pC_per_N": 9.7, "size_of_hydrostatic_d_pC_per_N": 1.5, "largest_longitudinal_g_mV_m_per_N": 23.7, "largest_thickness_coupling_k2_percent": 0.5, "largest_shear_thickness_coupling_k2_percent": 1.4, "largest_clamped_film_e31f_C_per_m2": 0.65, "largest_harvesting_figure_GPa": 1.4, "e_C_per_m2": {"e15": 0.48, "e24": 0.28, "e31": 0.08, "e32": 0.39, "e33": -0.29}, "d_pC_per_N": {"d15": 9.7, "d24": 8.0, "d31": 0.6, "d32": 2.9, "d33": -2.0}, "elastic_constants_GPa": {"C11": 170, "C12": 47.1, "C13": 77.0, "C22": 151, "C23": 38.9, "C33": 225, "C44": 35.4, "C55": 49.2, "C66": 24.4}}, "structure": {"cell": {"a": 6.046, "b": 7.736, "c": 5.535}, "sites": [["Ba", "4a", 0.0428, 0.1783, 0], ["Ga", "4a", 0.0909, 0.5874, 0.0031], ["O", "4a", 0.0372, 0.8357, 0.0093], ["N", "4a", 0.1438, 0.5227, 0.6744]], "relaxed_in": "r²SCAN", "starting_structure": "a calculated one from the Open Quantum Materials Database"}, "ground_state": {"method": "r²SCAN", "program": "dft", "energy_above_hull_meV_per_atom": 68, "magnetic_order": "none"}, "notes_on_the_results": {"notes": ["The longitudinal e is largest in size along (x, y, z) = (0.86, 0.00, 0.51), at +0.35 C/m². Of that, −0.24 comes from the electrons with the atoms held, and +0.59 from the atoms' shifts, to which the vibration at 60 cm⁻¹ (43% O, 31% Ba, 15% Ga and 11% N, by kinetic energy) gives +0.44.", "A plate's most nearly longitudinal thickness vibration has a coupling k² of up to 0.5%, with the plate's normal along (x, y, z) = (0.00, 0.86, 0.50). Along it, the static permittivity with the cell held is 18.2, and the stiffness against stretching is 140 GPa. A shear thickness vibration's k² is up to 1.4%, with the normal along b. Its motion is along (x, y, z) = (0.00, 0.00, 1.00), with an e of 0.28 C/m² in size and a stiffness at zero field of 35.4 GPa. The static permittivity along that normal is 18.2.", "In a film that its substrate holds in the plane, the transverse coefficient e₃₁,f, which is the charge on its faces for a stretch in the plane, is up to 0.65 C/m² in size, with the film's normal along (x, y, z) = (0.87, 0.00, 0.49). With that normal, e₃₁,f is −0.65 C/m² for a stretch along (x, y, z) = (−0.49, 0.00, 0.87), against +0.11 for one across that. Of the −0.65, +0.39 comes from the electrons with the atoms held, and −1.04 from the atoms' shifts, to which the vibration at 60 cm⁻¹ (43% O, 31% Ba, 15% Ga and 11% N, by kinetic energy) gives −0.71. The harvesting figure e₃₁,f²/ε is up to 1.4 GPa, with the normal along (x, y, z) = (0.85, 0.00, 0.53), where the film's relative permittivity is 34.7.", "In size, the largest longitudinal d is 3.9 pC/N, along (x, y, z) = (0.00, 0.85, 0.53). The largest voltage coefficient g of a plate with electrodes on its faces, which is d over the free crystal's permittivity, both along its normal, is 23.7 mV m/N, along (x, y, z) = (0.00, 0.85, 0.53). The largest shear coefficient of any cut is 9.7 pC/N in size, with the field along a, and the shear in a plane that contains the field. The hydrostatic coefficient, which is the polarisation that an equal pressure on all sides gives, is 1.5 pC/N in size. For a field along the polar axis, in whichever sense gives the larger result, the least of the three principal strain coefficients is −2.0 pC/N."]}, "run_times": {"this_property": ["r²SCAN DFPT Γ-point phonons, permittivity and Born charges with their ground state (16 atoms, 72 k-points, further k-points of its own for the field's response): 2.2 min on 16 vCPUs (Intel Xeon).", "r²SCAN single point with Berry-phase polarisation, 7 runs (16 atoms, 80 k-points): 37 to 45 s each on 4 vCPUs (Intel Xeon), summing to 5.0 min.", "Together these used 55 vCPU-minutes."]}}